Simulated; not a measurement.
{"formula": "MgAl2Cl8", "space_group": "C2/c", "property": "infrared spectrum", "method": {"name": "r²SCAN+rVV10, from the harmonic vibrations at Γ and the Born charges, with the response to a field in r²SCAN", "program": "dft", "known_error": "In our tests of r²SCAN on 200 measured infrared and Raman lines of 41 crystals, half of the frequencies were within 1.6% and nine in ten within 7%, soft ones worst, but no intensity was compared with a measurement."}, "notes": ["By symmetry, the optical modes are 16Ag + 17Bg, seen in Raman spectra alone; and 15Au + 15Bu, seen in infrared spectra alone.", "Only a few kinds of bond are examined in naming a mode's motion, so it may also stretch others.", "The lines are at their harmonic, transverse frequencies. Stability away from Γ wasn't calculated. Intensities are areas, averaged over directions and for a mole of the formula as it's written. A relative one has the largest as 100, and is null where symmetry forbids the line. Brackets give the direction of the field that is absorbed. Only the main shares of the kinetic energy are given.", "The remaining notes are on the crystal's structure and ground state.", "The gap of a halide in r²SCAN+rVV10 is typically 25 to 35% too narrow, by our tests."], "caution": "The crystal's structure or ground state is in some doubt; see the notes after the results.", "values": {"infrared_active_lines": 30, "strongest_line_cm-1": 473, "its_intensity_km_per_mol": 493, "total_intensity_km_per_mol": 2377, "highest_polar_longitudinal_frequency_cm-1": 577, "lines": [{"frequency_cm-1": 54, "symmetry": "Bg", "relative_intensity": null, "raman_active": true, "kinetic_energy": "Cl 91%", "motion": "turns AlCl₄ groups"}, {"frequency_cm-1": 59, "symmetry": "Bg", "relative_intensity": null, "raman_active": true, "kinetic_energy": "Cl 79%", "motion": "shifts AlCl₄ groups"}, {"frequency_cm-1": 59, "symmetry": "Ag", "relative_intensity": null, "raman_active": true, "kinetic_energy": "Cl 95%", "motion": "turns AlCl₄ groups"}, {"frequency_cm-1": 63, "symmetry": "Bu (⊥ b)", "relative_intensity": 0, "raman_active": false, "kinetic_energy": "Cl 83%, Al 15%", "motion": "shifts AlCl₄ groups"}, {"frequency_cm-1": 65, "symmetry": "Ag", "relative_intensity": null, "raman_active": true, "kinetic_energy": "Cl 83%"}, {"frequency_cm-1": 67, "symmetry": "Au (∥ b)", "relative_intensity": 0, "raman_active": false, "kinetic_energy": "Cl 83%, Al 16%", "motion": "shifts AlCl₄ groups"}, {"frequency_cm-1": 70, "symmetry": "Bg", "relative_intensity": null, "raman_active": true, "kinetic_energy": "Cl 93%", "motion": "turns AlCl₄ groups"}, {"frequency_cm-1": 80, "symmetry": "Bg", "relative_intensity": null, "raman_active": true, "kinetic_energy": "Cl 85%", "motion": "shifts AlCl₄ groups"}, {"frequency_cm-1": 80, "symmetry": "Ag", "relative_intensity": null, "raman_active": true, "kinetic_energy": "Cl 81%, Al 18%", "motion": "shifts AlCl₄ groups"}, {"frequency_cm-1": 81, "symmetry": "Bu (⊥ b)", "relative_intensity": 0, "raman_active": false, "kinetic_energy": "Cl 98%", "motion": "turns AlCl₄ groups"}, {"frequency_cm-1": 87, "symmetry": "Bg", "relative_intensity": null, "raman_active": true, "kinetic_energy": "Cl 78%"}, {"frequency_cm-1": 88, "symmetry": "Au (∥ b)", "relative_intensity": 0, "raman_active": false, "kinetic_energy": "Cl 99%", "motion": "turns AlCl₄ groups"}, {"frequency_cm-1": 91, "symmetry": "Au (∥ b)", "relative_intensity": 0, "raman_active": false, "kinetic_energy": "Cl 95%", "motion": "turns AlCl₄ groups"}, {"frequency_cm-1": 92, "symmetry": "Ag", "relative_intensity": null, "raman_active": true, "kinetic_energy": "Cl 85%"}, {"frequency_cm-1": 101, "symmetry": "Ag", "relative_intensity": null, "raman_active": true, "kinetic_energy": "Cl 91%"}, {"frequency_cm-1": 103, "symmetry": "Bg", "relative_intensity": null, "raman_active": true, "kinetic_energy": "Cl 89%"}, {"frequency_cm-1": 103, "symmetry": "Bu (⊥ b)", "relative_intensity": 1, "raman_active": false, "kinetic_energy": "Cl 93%", "motion": "turns AlCl₄ groups"}, {"frequency_cm-1": 106, "symmetry": "Au (∥ b)", "relative_intensity": 0, "raman_active": false, "kinetic_energy": "Cl 86%"}, {"frequency_cm-1": 117, "symmetry": "Bu (⊥ b)", "relative_intensity": 3, "raman_active": false, "kinetic_energy": "Cl 90%", "motion": "turns AlCl₄ groups"}, {"frequency_cm-1": 119, "symmetry": "Bg", "relative_intensity": null, "raman_active": true, "kinetic_energy": "Cl 90%", "motion": "bends AlCl₄ groups"}, {"frequency_cm-1": 120, "symmetry": "Ag", "relative_intensity": null, "raman_active": true, "kinetic_energy": "Cl 82%"}, {"frequency_cm-1": 124, "symmetry": "Au (∥ b)", "relative_intensity": 0, "raman_active": false, "kinetic_energy": "Cl 89%"}, {"frequency_cm-1": 126, "symmetry": "Ag", "relative_intensity": null, "raman_active": true, "kinetic_energy": "Cl 84%"}, {"frequency_cm-1": 137, "symmetry": "Bu (⊥ b)", "relative_intensity": 3, "raman_active": false, "kinetic_energy": "Cl 93%", "motion": "bends AlCl₄ groups"}, {"frequency_cm-1": 139, "symmetry": "Ag", "relative_intensity": null, "raman_active": true, "kinetic_energy": "Cl 84%", "motion": "bends AlCl₄ groups"}, {"frequency_cm-1": 145, "symmetry": "Bg", "relative_intensity": null, "raman_active": true, "kinetic_energy": "Cl 76%", "motion": "bends AlCl₄ groups"}, {"frequency_cm-1": 146, "symmetry": "Au (∥ b)", "relative_intensity": 0, "raman_active": false, "kinetic_energy": "Cl 91%", "motion": "bends AlCl₄ groups"}, {"frequency_cm-1": 148, "symmetry": "Bu (⊥ b)", "relative_intensity": 6, "raman_active": false, "kinetic_energy": "Cl 63%, Al 19%, Mg 17%", "motion": "bends AlCl₄ groups"}, {"frequency_cm-1": 156, "symmetry": "Bu (⊥ b)", "relative_intensity": 11, "raman_active": false, "kinetic_energy": "Cl 81%", "motion": "bends AlCl₄ groups"}, {"frequency_cm-1": 164, "symmetry": "Au (∥ b)", "relative_intensity": 3, "raman_active": false, "kinetic_energy": "Cl 82%, Al 17%", "motion": "bends AlCl₄ groups"}, {"frequency_cm-1": 166, "symmetry": "Bu (⊥ b)", "relative_intensity": 0, "raman_active": false, "kinetic_energy": "Cl 86%", "motion": "bends AlCl₄ groups"}, {"frequency_cm-1": 173, "symmetry": "Bg", "relative_intensity": null, "raman_active": true, "kinetic_energy": "Cl 84%", "motion": "bends AlCl₄ groups"}, {"frequency_cm-1": 176, "symmetry": "Bg", "relative_intensity": null, "raman_active": true, "kinetic_energy": "Cl 89%", "motion": "bends AlCl₄ groups"}, {"frequency_cm-1": 176, "symmetry": "Au (∥ b)", "relative_intensity": 0, "raman_active": false, "kinetic_energy": "Cl 85%", "motion": "bends AlCl₄ groups"}, {"frequency_cm-1": 185, "symmetry": "Ag", "relative_intensity": null, "raman_active": true, "kinetic_energy": "Cl 94%", "motion": "bends AlCl₄ groups"}, {"frequency_cm-1": 186, "symmetry": "Ag", "relative_intensity": null, "raman_active": true, "kinetic_energy": "Cl 90%", "motion": "bends AlCl₄ groups"}, {"frequency_cm-1": 197, "symmetry": "Au (∥ b)", "relative_intensity": 0, "raman_active": false, "kinetic_energy": "Cl 86%", "motion": "bends AlCl₄ groups"}, {"frequency_cm-1": 209, "symmetry": "Bg", "relative_intensity": null, "raman_active": true, "kinetic_energy": "Cl 72%, Mg 17%", "motion": "bends AlCl₄ groups"}, {"frequency_cm-1": 212, "symmetry": "Bu (⊥ b)", "relative_intensity": 3, "raman_active": false, "kinetic_energy": "Cl 82%", "motion": "bends AlCl₄ groups"}, {"frequency_cm-1": 224, "symmetry": "Au (∥ b)", "relative_intensity": 0, "raman_active": false, "kinetic_energy": "Cl 88%", "motion": "bends AlCl₄ groups"}, {"frequency_cm-1": 241, "symmetry": "Ag", "relative_intensity": null, "raman_active": true, "kinetic_energy": "Cl 88%", "motion": "bends AlCl₄ groups"}, {"frequency_cm-1": 257, "symmetry": "Bu (⊥ b)", "relative_intensity": 44, "raman_active": false, "kinetic_energy": "Mg 57%, Cl 42%", "motion": "stretches Mg–Cl"}, {"frequency_cm-1": 266, "symmetry": "Bg", "relative_intensity": null, "raman_active": true, "kinetic_energy": "Mg 51%, Cl 46%", "motion": "stretches Mg–Cl"}, {"frequency_cm-1": 271, "symmetry": "Ag", "relative_intensity": null, "raman_active": true, "kinetic_energy": "Mg 59%, Cl 40%", "motion": "stretches Mg–Cl"}, {"frequency_cm-1": 279, "symmetry": "Au (∥ b)", "relative_intensity": 43, "raman_active": false, "kinetic_energy": "Mg 64%, Cl 35%", "motion": "stretches Mg–Cl"}, {"frequency_cm-1": 282, "symmetry": "Bu (⊥ b)", "relative_intensity": 42, "raman_active": false, "kinetic_energy": "Mg 66%, Cl 31%", "motion": "stretches Mg–Cl"}, {"frequency_cm-1": 290, "symmetry": "Bg", "relative_intensity": null, "raman_active": true, "kinetic_energy": "Mg 72%, Cl 26%", "motion": "stretches Mg–Cl"}, {"frequency_cm-1": 343, "symmetry": "Au (∥ b)", "relative_intensity": 5, "raman_active": false, "kinetic_energy": "Cl 98%", "motion": "stretches Al–Cl symmetrically"}, {"frequency_cm-1": 343, "symmetry": "Bg", "relative_intensity": null, "raman_active": true, "kinetic_energy": "Cl 98%", "motion": "stretches Al–Cl symmetrically"}, {"frequency_cm-1": 346, "symmetry": "Bu (⊥ b)", "relative_intensity": 5, "raman_active": false, "kinetic_energy": "Cl 98%", "motion": "stretches Al–Cl symmetrically"}, {"frequency_cm-1": 349, "symmetry": "Ag", "relative_intensity": null, "raman_active": true, "kinetic_energy": "Cl 99%", "motion": "stretches Al–Cl symmetrically"}, {"frequency_cm-1": 443, "symmetry": "Ag", "relative_intensity": null, "raman_active": true, "kinetic_energy": "Al 61%, Cl 38%", "motion": "stretches Al–Cl antisymmetrically"}, {"frequency_cm-1": 452, "symmetry": "Bg", "relative_intensity": null, "raman_active": true, "kinetic_energy": "Al 61%, Cl 38%", "motion": "stretches Al–Cl antisymmetrically"}, {"frequency_cm-1": 456, "symmetry": "Au (∥ b)", "relative_intensity": 33, "raman_active": false, "kinetic_energy": "Al 61%, Cl 38%", "motion": "stretches Al–Cl antisymmetrically"}, {"frequency_cm-1": 457, "symmetry": "Bu (⊥ b)", "relative_intensity": 76, "raman_active": false, "kinetic_energy": "Al 58%, Cl 37%", "motion": "stretches Al–Cl antisymmetrically"}, {"frequency_cm-1": 473, "symmetry": "Bu (⊥ b)", "relative_intensity": 100, "raman_active": false, "kinetic_energy": "Al 67%, Cl 30%", "motion": "stretches Al–Cl antisymmetrically"}, {"frequency_cm-1": 477, "symmetry": "Ag", "relative_intensity": null, "raman_active": true, "kinetic_energy": "Al 65%, Cl 32%", "motion": "stretches Al–Cl antisymmetrically"}, {"frequency_cm-1": 479, "symmetry": "Bg", "relative_intensity": null, "raman_active": true, "kinetic_energy": "Al 64%, Cl 32%", "motion": "stretches Al–Cl antisymmetrically"}, {"frequency_cm-1": 494, "symmetry": "Au (∥ b)", "relative_intensity": 0, "raman_active": false, "kinetic_energy": "Al 66%, Cl 34%", "motion": "stretches Al–Cl antisymmetrically"}, {"frequency_cm-1": 542, "symmetry": "Ag", "relative_intensity": null, "raman_active": true, "kinetic_energy": "Al 66%, Cl 34%", "motion": "stretches Al–Cl antisymmetrically"}, {"frequency_cm-1": 549, "symmetry": "Bu (⊥ b)", "relative_intensity": 24, "raman_active": false, "kinetic_energy": "Al 65%, Cl 34%", "motion": "stretches Al–Cl antisymmetrically"}, {"frequency_cm-1": 549, "symmetry": "Au (∥ b)", "relative_intensity": 75, "raman_active": false, "kinetic_energy": "Al 66%, Cl 34%", "motion": "stretches Al–Cl antisymmetrically"}, {"frequency_cm-1": 551, "symmetry": "Bg", "relative_intensity": null, "raman_active": true, "kinetic_energy": "Al 66%, Cl 33%", "motion": "stretches Al–Cl antisymmetrically"}]}, "structure": {"cell": {"a": 16.918, "b": 7.57, "c": 11.626, "beta": 131.61}, "sites": [["Mg", "4e", 0, 0.012, 0.25], ["Al", "8f", 0.0896, 0.2556, 0.0349], ["Cl", "8f", 0.07, 0.2275, 0.6858], ["Cl", "8f", 0.0897, 0.2496, 0.2219], ["Cl", "8f", 0.1598, 0.0185, 0.0291], ["Cl", "8f", 0.1631, 0.4882, 0.0504]], "relaxed_in": "r²SCAN+rVV10", "starting_structure": "a calculated one from the Materials Project"}, "ground_state": {"method": "r²SCAN+rVV10", "program": "dft", "energy_above_hull_meV_per_atom": 20, "magnetic_order": "none"}, "notes_on_the_results": {"notes": ["The Born charges, as means over directions and each element's atoms, are 2.08 for Mg, 2.39 for Al and −0.86 for Cl. A line's dipole needn't follow from the mean Born charges, since their principal values run from −1.68 to −0.43 for Cl.", "The remaining notes are on the crystal's structure and ground state.", "Learned potentials relaxed some other structures of this formula and put them higher, and DFT didn't calculate them, so one may still be lower."]}, "run_times": {"this_property": ["r²SCAN+rVV10 finite-difference Γ-point phonons with their ground state (22 atoms, 18 k-points): 2.3 min on 16 vCPUs (AMD EPYC).", "r²SCAN DFPT permittivity and Born charges with their ground state (22 atoms, 18 k-points, further k-points of its own for the field's response): 18 s on 16 vCPUs (AMD EPYC).", "Together these used 42 vCPU-minutes."]}}